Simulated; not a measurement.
{"formula": "MnPuCl6", "space_group": "C2/m", "property": "relaxed structure and formation energy", "method": {"name": "r²SCAN+U+rVV10 (U = 1.7 eV on Mn)", "program": "dft", "known_error": "On oxides and halides with a U in our tests, it missed measured formation enthalpies by 0.03 eV per atom and volumes by 2% on average."}, "notes": ["A learned potential took the relaxation's first steps, and DFT finished it. No distortion of lower symmetry was looked for, except any that an order of spins or orbitals brings, so the crystal may be unstable against one.", "The values with spin–orbit coupling rest on a further run, with no atom moved and the spins started along c. All the others leave it out. With Pa to Cm we haven't tested the coupling's effect on the formation energy against measurement, and it can differ much between functionals and between programs.", "The hull is built from a list of measured and predicted phases of these elements, in the same method. Most of those were relaxed by a learned potential and then loosely by DFT, which in a few left the potential's cell as it was.", "The energies of the metals with a U, and of O₂, F₂ and Cl₂, each have a shift that is fitted to measured formation enthalpies.", "The density takes Pu's mass number as 244.", "A label such as Cl1 counts that element's sites, in the structure's order.", "Our list of phases has no other structure of this formula, so none was compared.", "A partly filled 5f shell has several states in r²SCAN, and a calculation can end in one that is up to 0.1 eV per atom above the lowest, with another gap and another ranking of the magnetic orders.", "The moments on plutonium are the spins alone, without the orbital moment, which opposes the spin and is usually as large or larger. The real moments on plutonium, and their order, may be quite different, or they may vanish.", "Plutonium has no stable isotope, so this crystal is radioactive.", "Its gap is called direct or indirect in the zone of the magnetic cell, which is twice as large as the crystal's primitive cell and folds its bands. r²SCAN puts the filled 5f levels of plutonium too high and the empty ones too low, so the real gap may be much wider than r²SCAN's, as it was by 1.5 to 2 eV in our tests of three dioxides.", "r²SCAN+U+rVV10 can choose the wrong magnetic order, or give one to a crystal that really has none."], "values": {"formation_energy_eV_per_atom": -1.867, "energy_above_hull_meV_per_atom": 35, "band_gap_eV": 0.83, "gap_is_direct": false, "least_direct_gap_eV": 0.84, "density_g_per_cm3": 4.03, "volume_Å3_per_atom": 26.35, "magnetic_order": "antiferromagnetic", "kind_of_order_is_decided_in_this_method": true, "net_moment_μB_per_formula_unit": 0.0, "formation_energy_with_spin_orbit_eV_per_atom": -1.88, "band_gap_with_spin_orbit_eV": 0.96, "dimensions_of_bonding": 2, "is_polar": false, "nearest_neighbours_Å": {"Mn–Cl": 2.51, "Pu–Cl": 2.58}, "neighbours": {"Mn": "6 Cl (4 at 2.51 and 2 at 2.55 Å) [MnCl₆ octahedron]", "Pu": "6 Cl (2 at 2.58 and 4 at 2.62 Å) [PuCl₆ octahedron, angles 83 to 97°]", "Cl1": "1 Mn at 2.55 Å and 1 Pu at 2.58 Å", "Cl2": "1 Mn at 2.51 Å and 1 Pu at 2.62 Å"}, "shortest_distances_of_other_pairs_Å": {"Mn–Pu": 3.79}, "lowest_mixture_of_other_formulas": [{"formula": "PuCl4", "space_group": "C2/c", "share_of_atoms": 0.625, "formation_energy_eV_per_atom": -2.061, "structure_is_by_analogy": true}, {"formula": "MnCl2", "space_group": "R-3m", "share_of_atoms": 0.375, "formation_energy_eV_per_atom": -1.635, "structure_is_from": "the Materials Project"}], "energy_above_that_mixture_meV_per_atom": 35}, "structure": {"cell": {"a": 6.386, "b": 10.85, "c": 6.368, "beta": 107.15}, "sites": [["Mn", "2a", 0, 0, 0], ["Pu", "2d", 0, 0.5, 0.5], ["Cl", "4i", 0.2493, 0, 0.7529], ["Cl", "8j", 0.2395, 0.1596, 0.2419]], "relaxed_in": "r²SCAN+U+rVV10 (U = 1.7 eV on Mn)", "before_relaxation": {"source": "a calculated one from the Alexandria database", "space_group": "C2/m", "cell": {"a": 6.36, "b": 12.561, "c": 6.353, "beta": 107.03}, "sites": [["Mn", "2a", 0, 0, 0], ["Pu", "2d", 0, 0.5, 0.5], ["Cl", "4i", 0.2457, 0, 0.7549], ["Cl", "8j", 0.2355, 0.1382, 0.2357]]}}, "notes_on_the_results": {"notes": ["Through its 6 Cl, Mn shares edges with 2 Pu, and corners with 2 Pu. Through its 6 Cl, Pu shares edges with 2 Mn, and corners with 2 Mn.", "The strongest bonds, judged by their lengths, form layers, and the shortest contact between those is Cl–Cl at 3.69 Å.", "The formation energy is relative to Mn's fitted energy, distorted δ-Pu (not its usual form, antiferromagnetic in r²SCAN+rVV10, unlike the real metal) and Cl₂'s fitted energy.", "Occupations of the d shells' natural orbitals, out of 1 for each spin, with U = 1.7 eV on Mn: Mn, majority 1.00 × 3, 0.99, 0.98 and minority 0.11, 0.09, 0.03 × 3."]}, "run_times": {"relaxation_and_ground_state": ["The learned potential PET-OMat, first guess at the structure, which DFT may not use (8 atoms): 8 s on 4 vCPUs (AMD EPYC).", "r²SCAN+U+rVV10 single point, 8 runs (8 atoms, spin-polarised): from 31 s (63 k-points, light settings) to 81 s (96 k-points, light settings) on 4 vCPUs (Intel Xeon), summing to 7.7 min.", "r²SCAN+U+rVV10 single point, 12 runs (spin-polarised): from 10 s (16 atoms, 32 k-points, light settings) to 36 s (32 atoms, 16 k-points, light settings) on 16 vCPUs, summing to 4.3 min.", "r²SCAN+U+rVV10 relaxation, 5 runs (spin-polarised): from 48 s (8 atoms, 192 k-points, 3 steps) to 3.2 min (8 atoms, 90 k-points, 15 steps) on 16 vCPUs (AMD EPYC), summing to 8.4 min.", "r²SCAN+U+rVV10 single point with band energies, 3 runs (16 atoms, spin-polarised): from 48 s (32 k-points, bands at 14 k-points) to 70 s (96 k-points, bands at 215 k-points) on 16 vCPUs, summing to 3.1 min.", "r²SCAN+U+rVV10+SOC single point with band energies, 2 runs (16 atoms, 32 k-points): 3.6 min (bands at 14 k-points) and 18 min (with a search for the band edges over many further k-points) on 16 vCPUs (AMD EPYC).", "Together these used 10 vCPU-hours."]}}